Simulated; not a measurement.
{"guest": "In", "face": "NiSi(111)", "about": "In in place of Ni, from the face inwards. That bears on whether it gathers at the face of a growing film of NiSi, or is buried in it. The face was cut from the crystal with a = 5.16, b = 3.36, c = 5.60 Å, with Ni and Si outermost.", "method": "Plane-wave PAW DFT in VASP 6.6.1, with its usual datasets at 450 eV. rev-vdW-DF2 made the structures, from the proposals of the learned potential PET-MAD. RPBE, BEEF-vdW and r²SCAN+rVV10 are single points on those, with all lengths scaled to each one's own lattice. The face is an ideal one, in a small cell with no other defect, and energies are electronic unless they say otherwise. The slab is Ni36Si40, 10.7 Å thick with its lowest 26 atoms held, in a cell of 0.77 nm² by 24.3 Å. Its k-mesh is 2×3 shifted for structures and 4×5 shifted for energies, which are extrapolated from a Gaussian smearing of 0.2 eV, and have a dipole correction. The slab's runs have no spin, and each state was tested for a magnet from one start in rev-vdW-DF2. As the clean slab relaxed, an atom moved by 0.33 Å from the ideal cut. Against rev-vdW-DF2's, lengths are +1.0% in RPBE, +0.5% in BEEF-vdW, -0.8% in r²SCAN+rVV10. The guest is counted from InH3 less 3/2 H2, in the gas, and the atom that it replaces from ferromagnetic solid Ni, which needn't be in equilibrium with this compound.", "search": "One Ni atom was replaced in each of 4 of its planes. At each site, PET-MAD relaxed 32 starts up to 1.5 Å off the site, and DFT the lowest one or two that stayed within 2.4 Å of it and left the other atoms on theirs. Any structure in which whole planes of the film had slid was set aside, even if lower, since these values are for the unfaulted film. The guest may be lower between the atoms, on top of the face, or where a neighbour has filled the site, none of which is sought here, and nor is any barrier.", "known_errors": ["Our check against measurements, mostly quoted ones, had only lone atoms in pure metals, with no halogen and only two on a lattice site. It added the interstitials' zero-point energies. For the deepest H's energy against the enthalpy of solution in the bulk, in 14 cases (H), rev-vdW-DF2 was off by a mean 0.11 eV (24% of their mean size), and by 21% in the changes between them, which met our mark. The first figure is 42% in RPBE, 52% in BEEF-vdW and 23% in r²SCAN+rVV10. For the face's state against the deepest, beside the enthalpy of segregation, in 15 cases (C, S, Si and H), rev-vdW-DF2 was off by a mean 0.29 eV (23% of their mean size), and by 56% in the changes between them, which missed our mark. The first figure is 25% in RPBE, 25% in BEEF-vdW and 30% in r²SCAN+rVV10. Those on a lattice site were off by 0.70 eV (50%) and 0.75 eV (79%), against measurements that we had marked beforehand as weak.", "In random samples, the differences between a case's states and tops moved by a mean 0.01 eV (1% of their mean size) and at most 0.10 eV, in 174 cases, with two more k-points each way in rev-vdW-DF2. Lone atoms' formation energies then moved by a mean 0.01 eV (1% of their mean size) and at most 0.14 eV, in 171 cases. The Bader charges' grid wasn't tested.", "Our DFT code, a second code with its own datasets, differed on the energies between states and tops by a mean 0.02 eV (1% of their mean size) and at most 0.14 eV, in 122 cases, and in r²SCAN+rVV10 by a mean 0.02 eV (1% of their mean size) and at most 0.15 eV, in 122 cases. It didn't repeat the formation energies.", "On lattice sites, a larger slab moved those differences in rev-vdW-DF2 by a mean 0.11 eV (13% of their mean size) and at most 0.53 eV, in 18 cases, and the formation energies by a mean 0.09 eV (5% of their mean size) and at most 0.59 eV, in 20 cases.", "Between the atoms, a larger slab moved those differences in rev-vdW-DF2 by a mean 0.08 eV (4% of their mean size) and at most 0.37 eV, in 9 cases, and the formation energies by a mean 0.05 eV (4% of their mean size) and at most 0.20 eV, in 9 cases.", "With three times the starts, on the same potential, 1 of 119 states and 1 of 15 tops were new or over 0.05 eV lower."], "sites": [{"site_under_the_outermost_atoms_Å": 0.3, "the_guest_lies": "beside or over the vacancy, rather than in it", "formation_energy_eV": {"rev-vdW-DF2": -1.21, "RPBE": -0.83, "BEEF-vdW": -1.18, "r²SCAN+rVV10": -1.15, "range": "0.38 eV, 35% of their mean size", "signs": "agree"}, "energy_over_that_at_4.0_Å_eV": {"rev-vdW-DF2": -2.65, "RPBE": -2.63, "BEEF-vdW": -2.73, "r²SCAN+rVV10": -2.79, "range": "0.16 eV, 6% of their mean size", "signs": "agree"}, "in_rev-vdW-DF2": {"move_off_the_site_Å": 1.36, "height_over_the_clean_face's_outermost_atoms_Å": 1.04, "nearest_neighbours_Å": {"Si": [2.66, 2.74, 2.84, 3.11], "Ni": [3.02]}, "bader_charge_e": 0.33, "largest_move_of_a_film_atom_Å": 0.42, "it_and_its_neighbours_Å": "In 0.00 0.00 1.04; Si -2.32 -0.39 -0.21; Si 2.45 -0.11 -0.18; Si 0.51 2.47 -0.27; Ni -1.85 1.77 -0.56; Si 1.26 -2.27 -0.68"}}, {"site_under_the_outermost_atoms_Å": 0.5, "the_guest_lies": "in the site", "formation_energy_eV": {"rev-vdW-DF2": -1.49, "RPBE": -1.08, "BEEF-vdW": -1.4, "r²SCAN+rVV10": -1.52, "range": "0.44 eV, 32% of their mean size", "signs": "agree"}, "energy_over_that_at_4.0_Å_eV": {"rev-vdW-DF2": -2.93, "RPBE": -2.88, "BEEF-vdW": -2.95, "r²SCAN+rVV10": -3.16, "range": "0.28 eV, 9% of their mean size", "signs": "agree"}, "in_rev-vdW-DF2": {"move_off_the_site_Å": 0.68, "height_over_the_clean_face's_outermost_atoms_Å": 0.01, "nearest_neighbours_Å": {"Ni": [2.62, 2.92, 3.12], "Si": [2.69, 2.86, 2.89, 2.94, 3.0]}, "bader_charge_e": 0.38, "largest_move_of_a_film_atom_Å": 1.3, "it_and_its_neighbours_Å": "In 0.00 0.00 0.01; Ni 2.32 -1.17 -0.28; Si -2.60 0.44 -0.56; Si 2.62 1.13 -0.20; Si -0.83 2.73 0.42; Ni 0.28 -1.34 -2.57; Si 0.26 0.96 -2.76; Si 0.82 -2.88 -0.09; Ni 1.10 2.60 -1.30"}}, {"site_under_the_outermost_atoms_Å": 1.7, "outcome": "No minimum was found with the guest on that site. DFT's starts ended 1 with the guest over 2.4 Å from the site and 1 with one of the film's atoms moved by over 1.5 Å."}, {"site_under_the_outermost_atoms_Å": 4.0, "the_guest_lies": "in the site", "formation_energy_eV": {"rev-vdW-DF2": 1.44, "RPBE": 1.8, "BEEF-vdW": 1.55, "r²SCAN+rVV10": 1.64, "range": "0.36 eV, 22% of their mean size", "signs": "agree"}, "in_rev-vdW-DF2": {"move_off_the_site_Å": 0.14, "height_over_the_clean_face's_outermost_atoms_Å": -3.84, "nearest_neighbours_Å": {"Si": [2.55, 2.6, 2.61, 2.61, 2.62, 2.74], "Ni": [2.65, 2.67, 2.69, 2.75]}, "bader_charge_e": 0.28, "largest_move_of_a_film_atom_Å": 0.37, "it_and_its_neighbours_Å": "In 0.00 0.00 -3.84; Si -1.89 -0.18 -2.13; Si -0.94 -1.86 -5.41; Si -0.67 1.55 -5.82; Si 1.77 1.71 -2.98; Si 1.47 -1.68 -2.48; Ni 1.70 1.28 -5.43; Ni -0.92 -2.33 -2.91; Ni -2.32 1.34 -4.13; Si 1.90 -1.06 -5.50; Ni -0.06 1.50 -1.53"}}], "doubts": ["Some of these results are doubtful; see the notes after them."], "notes_on_the_results": {"doubts": ["The state at 0.3 Å isn't the lowest that was found. A structure with the guest over 2.4 Å from the site lies 0.04 eV lower, in rev-vdW-DF2 on the structures' mesh, and such structures weren't sought for themselves.", "The state at 0.5 Å has one of the film's atoms 1.3 Å off its site, so its energy includes that rearrangement.", "The state at 4.0 Å isn't the lowest that was found. A structure with one of the film's atoms moved by over 1.5 Å lies 1.45 eV lower, in rev-vdW-DF2 on the structures' mesh, and such structures weren't sought for themselves."]}, "run_times": ["rev-vdW-DF2 single points on a crystal at several volumes in VASP, 2 runs (1 to 8 atoms): 356 to 1,259 s each on 16 vCPUs (AMD EPYC).", "RPBE single points on a crystal at several volumes in VASP, 2 runs (1 to 8 atoms): 41 to 200 s each on 16 vCPUs (AMD EPYC).", "BEEF-vdW single points on a crystal at several volumes in VASP, 2 runs (1 to 8 atoms): 380 to 592 s each on 16 vCPUs (AMD EPYC).", "r²SCAN+rVV10 single points on a crystal at several volumes in VASP, 2 runs (1 to 8 atoms): 106 to 719 s each on 16 vCPUs (AMD EPYC).", "a search with the learned potential PET-MAD, 5 runs (76 atoms): 60 to 173 s each on 16 vCPUs (AMD EPYC).", "rev-vdW-DF2 relaxation of a slab in VASP, with the learned potential PET-MAD choosing the steps, 10 runs (76 atoms): 414 to 2,192 s each on 16 vCPUs (AMD EPYC, Intel Xeon).", "rev-vdW-DF2 single point on a slab in VASP, with Bader's charges by critic2, 4 runs (76 atoms): 752 to 1,172 s each on 16 vCPUs (AMD EPYC).", "RPBE, BEEF-vdW and r²SCAN+rVV10 single points on a slab in VASP, 4 runs (76 atoms): 3,671 to 6,200 s each on 16 vCPUs (AMD EPYC, Intel Xeon).", "rev-vdW-DF2 test for spin in VASP, 4 runs (76 atoms): 2,566 to 5,383 s each on 16 vCPUs (AMD EPYC, Intel Xeon).", "rev-vdW-DF2 relaxation of a molecule, and its single points in four functionals, in VASP, 2 runs (2 to 4 atoms): 132 to 344 s each on 16 vCPUs (AMD EPYC)."]}